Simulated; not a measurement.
{"formula": "Zn2BeO3", "space_group": "Imm2", "property": "surface energy and band edges", "of": {"face": "(1 0 0)", "termination": "Zn2BeO3, with Zn2BeO3 at 1.49 Å beneath it as cut"}, "method": {"name": "r²SCAN on a slab, with HSE06 for the band edges that are marked so", "program": "dft", "known_error": "In our tests on ten faces, ionisation energies were on average 0.4 eV off in HSE06 and 0.8 in r²SCAN, and up to 1.1 and 1.7 too low (MgO), and seven faces' affinities 0.3 and 0.4 eV off on average, and up to 0.9 and 1.2; the surface energy is untested."}, "notes": ["The cut breaks 10.1 Zn–O (1.96 Å) and 5.0 Be–O (1.74 Å) bonds per nm², for the two new faces together.", "The slab is bare and stoichiometric. A learned potential (PET-OMat) chose its cut and starting positions, from which r²SCAN relaxed it, with its middle held. A reconstruction may have been missed.", "The remaining notes are on the crystal's structure and ground state.", "The gap of an oxide of Zn, Cd, In or tetravalent Sn in r²SCAN is often half the real one."], "values": {"surface_energy_J_per_m2": 1.04, "ionisation_energy_eV": 6.12, "electron_affinity_eV": 3.8, "ionisation_energy_hse06_eV": 6.89, "electron_affinity_hse06_eV": 3.32, "gap_at_face_eV": 2.32, "tensile_surface_stress_averaged_over_directions_N_per_m": -0.5, "outer_atoms_move_out_from_slab_middle_A": {"Be": -0.38, "O": {"least": -0.2, "greatest": 0.03}, "Zn": -0.14}}, "structure": {"cell": {"a": 2.985, "b": 9.104, "c": 4.371}, "sites": [["Zn", "4d", 0, 0.3382, 0], ["Be", "2a", 0, 0, 0.0028], ["O", "2b", 0, 0.5, 0.298], ["O", "4d", 0, 0.1483, 0.2114]], "relaxed_in": "r²SCAN", "starting_structure": "a calculated one from the Alexandria database", "slab": {"atoms": 66, "thickness_A": 16.4, "surface_cell": {"a": 4.37, "b": 9.1, "gamma": 90.0}}}, "ground_state": {"method": "r²SCAN", "program": "dft", "energy_above_hull_meV_per_atom": 64, "magnetic_order": "none"}, "run_times": {"this_property": ["The learned potential PET-OMat, first guess at the structure, which DFT may not use (6 atoms): 10 s on 4 vCPUs (Intel Xeon).", "The learned potential PET-OMat, screening and relaxations of candidate slabs, 4 runs (at most 128 atoms): from 27 s (1 face) to 5.8 min (14 faces) on 16 vCPUs, summing to 10 min.", "r²SCAN relaxation in a fixed cell (42 atoms, 8 k-points, cell with vacuum, 4 steps): 70 s on 4 vCPUs (Intel Xeon Platinum 8259CL).", "r²SCAN single point, 3 runs: from 9 s (6 atoms, 192 k-points) to 76 s (42 atoms, 15 k-points, cell with vacuum) on 4 vCPUs (Intel Xeon), summing to 98 s.", "r²SCAN relaxation in a fixed cell, 4 runs (cell with vacuum): from 13 s (30 atoms, 24 k-points, 4 steps) to 34 s (84 atoms, 8 k-points, 6 steps) on 16 vCPUs (AMD EPYC), summing to 96 s.", "r²SCAN relaxation in a fixed cell (18 atoms, 24 k-points, cell with vacuum, 3 steps): 18 s on 4 vCPUs (AMD EPYC).", "r²SCAN single point, 4 runs (cell with vacuum): from 19 s (60 atoms, 15 k-points) to 37 s (84 atoms, 15 k-points) on 16 vCPUs (AMD EPYC), summing to 1.7 min.", "r²SCAN single point, 7 runs: from 8 s (6 atoms, 210 k-points) to 36 s (30 atoms, 35 k-points, cell with vacuum) on 4 vCPUs (AMD EPYC), summing to 2.1 min.", "r²SCAN single point with band energies, 3 runs (cell with vacuum): from 20 s (30 atoms, 35 k-points, bands at 51 k-points) to 54 s (84 atoms, 15 k-points, bands at 21 k-points) on 16 vCPUs (AMD EPYC), summing to 2.0 min.", "r²SCAN single point with band energies, 2 runs (6 atoms, bands at 1 k-point): 4 s (144 k-points) and 5 s (135 k-points) on 4 vCPUs (AMD EPYC).", "HSE06 single point (6 atoms, 144 k-points): 6 s on 16 vCPUs (AMD EPYC).", "HSE06 single point, 3 runs (cell with vacuum): from 13 s (18 atoms, 15 k-points) to 74 s (60 atoms, 6 k-points) on 16 vCPUs (AMD EPYC), summing to 2.1 min.", "Together these used 5.1 vCPU-hours.", "These runs were for 4 cuts of its faces together."]}}